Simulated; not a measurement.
{"formula": "Ba3Sn2Sb4", "space_group": "C2/m", "property": "plasma frequency and Fermi velocity", "method": {"name": "r²SCAN+rVV10", "program": "The DFT code and BoltzTraP2 26.3.1", "known_error": "In our tests on 28 metals, its plasma frequencies missed the measured ones by 13% in the median and were mostly too high, most of all in the magnets Fe and FeSn, at 1.7 and 2.6 times the measured."}, "notes": ["BoltzTraP2 interpolated the bands from 1334 irreducible k-points. The sums over the Fermi surface are at 300 K, without spin–orbit coupling. The plasma frequency is Drude's, unscreened. All electrons are taken to have one mean free path λ, which isn't calculated. Correlations that make electrons heavier are left out."], "caution": "Some of these results are doubtful; see the notes after them.", "values": {"plasma_frequency_eV": 1.36, "rms_fermi_velocity_1e5_m_per_s": 3.55, "resistivity_times_mean_free_path_1e-16_ohm_m2": 102, "lowest_plasma_frequency_eV": 0.81, "highest_plasma_frequency_eV": 1.74, "resistivity_times_mean_free_path_along_best_axis_1e-16_ohm_m2": 66.9, "resistivity_times_mean_free_path_along_worst_axis_1e-16_ohm_m2": 210}, "structure": {"cell": {"a": 16.934, "b": 4.951, "c": 8.103, "beta": 103.8}, "sites": [["Ba", "2a", 0, 0, 0], ["Ba", "4i", 0.1329, 0, 0.5608], ["Sn", "4i", 0.3389, 0, 0.9934], ["Sb", "4i", 0.2239, 0, 0.2102], ["Sb", "4i", 0.4955, 0, 0.3175]], "relaxed_in": "r²SCAN+rVV10", "starting_structure": "a calculated one from the Alexandria database"}, "ground_state": {"method": "r²SCAN+rVV10", "program": "dft", "energy_above_hull_meV_per_atom": 41, "magnetic_order": "none"}, "notes_on_the_results": {"notes": ["The plasma frequency is 1.74 eV at 27° from the normal to the ab plane, 1.38 along b and 0.81 at 4° from [10−1], with a root mean square of 1.36. On their own k-mesh, these sums have 0.21 states per eV and atom at the Fermi level.", "The resistivity times λ is 66.9 × 10⁻¹⁶ Ω m² at 26° from the normal to the ab plane, 103 along b and 210 at 4° from [10−1], with a harmonic mean of 102.", "In this method it has few carriers, whose number rests on a slight overlap of the bands, so these figures are only rough.", "The remaining notes are on the crystal's structure and ground state.", "Another structure of this formula, one built by analogy with a form of Ba₃Si₂As₄, in space group C2/c, lies 36 meV per atom below the crystal."]}, "run_times": {"this_property": ["r²SCAN+rVV10 single point with band energies, 7 runs (9 atoms, 144 k-points): from 11 s (bands at 69 k-points) to 27 s (bands at 1,334 k-points) on 16 vCPUs, summing to 2.2 min.", "BoltzTraP2, band interpolation and Boltzmann transport, 4 runs (9 atoms, 3 bands): from 2 s (69 irreducible k-points) to 7 s (1,334 irreducible k-points) on 4 vCPUs (Intel Xeon), summing to 13 s.", "Together these used 36 vCPU-minutes."]}}